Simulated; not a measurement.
{"formula": "C6H3N3O2S", "space_group": "P2_1/c", "property": "refractive index and optical absorption", "method": {"name": "r²SCAN+rVV10 by independent particles, moved to HSE06's gap, without excitons, local fields, phonons or spin–orbit coupling", "program": "dft", "known_error": "In our tests on three crystals of molecules or rare-gas atoms the refractive index was 6 to 9% too high, partly because their relaxed cells are denser than the measured ones."}, "notes": ["Local fields, which are strong in a molecule or a molecular ion, would lower the index most along its bonds, and can halve the birefringence, though they hardly changed a carbonate's.", "The onsets rest on HSE06's gap, which is too narrow in such crystals, and leave out excitons, which lower a real edge and so take back much of that error, or reverse it. In our two tests, that gap lay 0.3 and 0.4 eV above the measured edge of absorption.", "Coordinates of k are in the reciprocal axes of the conventional cell.", "The remaining notes are on the crystal's structure and ground state.", "In a crystal of molecules, the gap in r²SCAN+rVV10 was typically 35 to 45% narrower than by G₀W₀ in our tests."], "values": {"refractive_index_at_long_wavelengths": 2.04, "electronic_permittivity": 4.17, "refractive_index_at_589_nm": 2.2, "refractive_index_at_589_nm_by_polarisation": {"at 41° from a": 1.95, "along b": 2.22, "at 48° from c": 2.42}, "birefringence_at_long_wavelengths": 0.365, "birefringence_at_589_nm": 0.468, "abbe_number": 6.5, "onset_of_direct_absorption_at_1_per_μm_eV": 3.04, "onset_above_band_gap_eV": 0.01, "onset_of_direct_absorption_at_10_per_μm_eV": 3.06, "direct_absorption_at_589_nm_per_μm": 0, "efficiency_of_an_ideal_solar_cell_0.5_μm_thick_by_direct_absorption_percent": 4.1}, "structure": {"cell": {"a": 4.596, "b": 9.771, "c": 14.515, "beta": 97.39}, "sites": [["C", "4e", 0.0194, 0.1591, 0.4135], ["C", "4e", 0.1058, 0.6072, 0.176], ["C", "4e", 0.1103, 0.7216, 0.5533], ["C", "4e", 0.3449, 0.6606, 0.6059], ["C", "4e", 0.3452, 0.672, 0.2293], ["C", "4e", 0.4614, 0.7132, 0.6934], ["H", "4e", 0.3517, 0.1618, 0.7682], ["H", "4e", 0.4408, 0.5704, 0.5787], ["H", "4e", 0.4348, 0.6309, 0.2962], ["O", "4e", 0.1548, 0.5746, 0.4318], ["O", "4e", 0.2297, 0.2043, 0.0768], ["N", "4e", 0.0047, 0.6628, 0.4636], ["N", "4e", 0.024, 0.5086, 0.8004], ["N", "4e", 0.2395, 0.0815, 0.4545], ["S", "4e", 0.2766, 0.5437, 0.884]], "relaxed_in": "r²SCAN+rVV10", "starting_structure": "a measured one from the Crystallography Open Database"}, "ground_state": {"method": "r²SCAN+rVV10", "program": "dft", "energy_above_hull_meV_per_atom": 465, "magnetic_order": "none"}, "notes_on_the_results": {"notes": ["Every transition is moved up by 0.64 eV, which makes the least direct gap 3.04 eV, as in HSE06. That is also its band gap, to within 0.02 eV.", "The transition across r²SCAN+rVV10's least direct gap, at a point near k = (0.5, 0.46, 0), is weak: its Kane energy 2|p|²/m is 0.69 eV, as a mean over polarisations. Several states lie at each end, and the Kane energy is summed over those at one end. The first transition at that point whose mean Kane energy is 1 eV or more lies 0.29 eV higher. But absorption is strong just above that gap, so the transition across the least direct gap doesn't describe the edge.", "Some polarisation reaches 1 per μm at 3.04 eV, and at 3.13 eV all of them do, a spread of 0.09 eV. The first polarisation lies at 42° from c and the last at 31° from a, 86° apart.", "Up to 10 eV, the mean ε₂, smoothed by 0.1 eV, has peaks of 6.7 at 3.4 eV, 3.1 at 4.6 eV, 4.7 at 6.1 eV and 1.8 at 8.9 eV.", "Sunlight (AM1.5G) offers 1.7 mA/cm² above the band gap of 3.03 eV, of which a film 500 nm thick on a mirror, with no reflection at its front, absorbs 1.6. With only the radiative loss of a perfect absorber with that gap, a film's efficiency would be 4.1%."]}, "run_times": {"this_property": ["HSE06 single point with band energies (60 atoms, 20 k-points, bands at 8 k-points): 43 s on 32 vCPUs (Intel Xeon).", "r²SCAN+rVV10 single point with independent-particle optics (60 atoms, 24 k-points, 272 bands, k·p interpolation between the k-points): 76 s on 16 vCPUs (Intel Xeon).", "r²SCAN+rVV10 single point with independent-particle optics (60 atoms, 24 k-points, 1 k-point for the optics, 79 empty bands): 52 s on 16 vCPUs (Intel Xeon).", "Together these used 57 vCPU-minutes."]}}